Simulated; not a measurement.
{"property": "binding energies and charge levels of a defect pair", "host": "wurtzite AlN", "formula": "AlN", "space_group": "P6_3mc", "defect": "Ca on a site of Al next to Si on a site of Al", "symbol": "Ca_Al–Si_Al", "method": "The defects' values and the gaps are calculated by DFT, and not measured. The main ones are the hybrid HSE06's, with PBE0's and r²SCAN's beside them where those were obtained. The program is the DFT code, a plane-wave PAW code, at 420 eV, with one mean-value k-point in each supercell. In every functional the cell is held at r²SCAN's lattice, and the host's sites and the distances between them are r²SCAN's. At each charge r²SCAN relaxed many starts in the small cell (sites, bonds made or broken, spins and random moves), and the best of those in the main cell. HSE06 then relaxed the best few at the charges that might be stable, with further starts where a carrier might settle on one atom. PBE0, whose gap is wider, relaxed HSE06's lowest states again. Charged cells have Kumagai and Oba's correction (Phys. Rev. B 89, 195205), by our own code, with the static permittivity. Band edges are the perfect crystal's in the same functional, a hybrid's from a coarse mesh plus r²SCAN's change to a fine one, and they aren't shifted to the measured gap. As a check of the size, r²SCAN's lowest structures were relaxed again in the large cell. There is no spin–orbit coupling, dispersion term or vibrational energy. Each run's spin is collinear and fixed. Open shells with no net spin were tried only on dangling bonds in a covalent crystal, or where some moments had turned over by themselves. Holes on separate anions were mostly tried only with parallel spins, so their net spin is undecided.", "known_error": "Against 60 measured levels of pairs, most of them in Si and none a deep one in an oxide, this method's HSE06 missed by 0.09 eV on average and by at most 0.42, so close levels or spins may be in the wrong order, and 14 of the 60 came out metastable or at or beyond a band's edge. Against 18 measured binding energies HSE06 missed by 0.21 eV on average and by at most 0.74, nearly always binding too strongly. Other functionals' values weren't checked against measurements. Levels in wide-gap oxides and nitrides are probably less sure, since they move with the share of exact exchange. The large cell moved about 95% of r²SCAN's levels and bindings by 0.09 eV or less, though it tends to move a layered host's further. Searching 61 defects again, with three times the random moves, found a lower state in HSE06 for 5 of them, by 0.2 to 0.5 eV, and at 7 of 183 stable charges.", "definitions": "The two parts are nearest neighbours of their kinds of site, and an interstitial lies beside its partner or on an atom beside it. A binding energy is the separate parts' energy less the pair's, so it's positive where they attract. At a fixed charge the parts share it in the cheapest way that their counted states allow, which may leave a hole (h⁺) or an electron (e⁻) to the crystal. At a given Fermi level each has its own stable charge, and electrons come and go at that level. A neutral defect is the lowest of its neutral state and its charged ones with their carriers given to the crystal, at the band's edge or self-trapped. Each charge has the lowest sites, shape and spin that were found for it, so a level may join states on unlike sites. Levels are thermodynamic. Stable charges, structures and unlabelled values are HSE06's. A level at or just beyond an edge is of a localised state, and may lie inside the real gap, above all where HSE06's is too narrow. Another functional's values are for the same charges, from its own valence band, and may lie outside its own gap. They're left out where no such state was obtained in it, or its lowest isn't counted. A state isn't counted if a carrier has over 30% of its weight spread on the far half of the atoms, so shallow, hydrogen-like levels are missing, and such a donor or acceptor shows as charged across the gap. Nor is one in which the host breaks down at an extreme charge, by joining its anions with more holes than the parts bring or by further atoms leaving their sites, though most that have a milder charge's shape do count, as do most pairs with v_O at +2. Such states weren't searched in full. A state's energy is its cell's less the perfect cell's, with its electrons exchanged at the valence band's top and no reservoir for its atoms. Its nearest atoms are in Å from its middle. An atom's moment is the spin in its share of the cell, which can be a neighbour's dangling bond's. A small v is a vacancy.", "notes_with_values_in_HSE06_unless_they_name_another_method": ["Some of these results are doubtful; see the notes after them."], "band_gap_eV": {"HSE06": 5.6, "PBE0": 6.32, "r2SCAN": 4.88}, "binding_energies": {"at_fixed_charge": [{"reaction": "Ca_Al(+1) + Si_Al(+1) → Ca_Al–Si_Al(+2)", "binding_eV": {"HSE06": -0.08, "PBE0": -0.08, "r2SCAN": -0.08, "r2SCAN_in_the_large_cell": -0.09}}, {"reaction": "Ca_Al(0) + Si_Al(+1) → Ca_Al–Si_Al(+1)", "binding_eV": {"HSE06": 0.35, "PBE0": 0.35, "r2SCAN": 0.35, "r2SCAN_in_the_large_cell": 0.34}}, {"reaction": "Ca_Al(-1) + Si_Al(+1) → Ca_Al–Si_Al(0)", "binding_eV": {"HSE06": 0.69, "PBE0": 0.69, "r2SCAN": 0.69, "r2SCAN_in_the_large_cell": 0.68}}], "by_fermi_level_in_HSE06": [{"fermi_level": "the valence band's top", "reaction": "Ca_Al(+1) + Si_Al(+1) → Ca_Al–Si_Al(+2)", "binding_eV": {"HSE06": -0.08}}, {"fermi_level": "mid-gap", "reaction": "Ca_Al(-1) + Si_Al(+1) → Ca_Al–Si_Al(0)", "binding_eV": {"HSE06": 0.69}}, {"fermi_level": "the conduction band's bottom", "reaction": "Ca_Al(-1) + Si_Al(-1) → Ca_Al–Si_Al(0) + 2 e⁻", "binding_eV": {"HSE06": 0.57}}], "between_neutral_defects_in_HSE06": {"binding_eV": {"HSE06": 5.26}, "with_their_carriers_in_the_crystal": ["Si_Al(+1)"]}, "further_apart_in_r2SCAN": {"charge": 0, "about": "Some pairings beyond nearest neighbours, on the nearest pair's kinds of site, each relaxed once at its spin, with no search. A negative energy means that it's bound more strongly.", "pairings": [{"sites_apart_Å": 4.37, "energy_above_the_nearest_pair_eV": {"r2SCAN": 0.29}}, {"sites_apart_Å": 4.37, "energy_above_the_nearest_pair_eV": {"r2SCAN": 0.3}}, {"sites_apart_Å": 4.37, "energy_above_the_nearest_pair_eV": {"r2SCAN": 0.34}}]}}, "stable_charges_in_HSE06": [2, 1, 0], "charge_transition_levels": [{"transition": "(+2/+1)", "above_valence_band_eV": {"HSE06": 0.04, "PBE0": 0.41, "r2SCAN": -0.39, "r2SCAN_in_the_large_cell": -0.37}, "below_conduction_band_in_HSE06_eV": 5.56}, {"transition": "(+1/0)", "above_valence_band_eV": {"HSE06": 0.68, "PBE0": 1.06, "r2SCAN": 0.25, "r2SCAN_in_the_large_cell": 0.24}, "below_conduction_band_in_HSE06_eV": 4.91}], "levels_at_or_just_beyond_an_edge_in_HSE06": [{"transition": "(0/-2)", "above_valence_band_eV": {"HSE06": 5.92, "r2SCAN": 5.34}, "below_conduction_band_in_HSE06_eV": -0.32}], "parts_alone": {"Ca_Al": {"stable_charges_in_HSE06": [1, 0, -1], "charge_transition_levels": [{"transition": "(+1/0)", "above_valence_band_eV": {"HSE06": 0.46, "PBE0": 0.83, "r2SCAN": 0.04, "r2SCAN_in_the_large_cell": 0.06}, "below_conduction_band_in_HSE06_eV": 5.14}, {"transition": "(0/-1)", "above_valence_band_eV": {"HSE06": 1.03, "PBE0": 1.4, "r2SCAN": 0.59, "r2SCAN_in_the_large_cell": 0.57}, "below_conduction_band_in_HSE06_eV": 4.57}]}, "Si_Al": {"stable_charges_in_HSE06": [1, -1], "charge_transition_levels": [{"transition": "(+1/-1)", "above_valence_band_eV": {"HSE06": 5.54, "PBE0": 5.92, "r2SCAN": 4.95, "r2SCAN_in_the_large_cell": 4.95}, "below_conduction_band_in_HSE06_eV": 0.06}], "levels_of_metastable_charges_between": [{"transition": "(0/-1)", "above_valence_band_eV": {"HSE06": 5.4, "PBE0": 5.77, "r2SCAN": 4.88, "r2SCAN_in_the_large_cell": 4.88}, "below_conduction_band_in_HSE06_eV": 0.2}]}}, "states": [{"method": "HSE06", "charge": 3, "stable_for_fermi_levels_eV": null, "net_spin_μB": 1, "structure": "One Ca lies on a 4-fold site of Al, with 5 N at 2.20 to 2.84 Å. One Si lies on a 4-fold site of Al, with 4 N at 1.73 to 1.79 Å. Those two atoms are 3.26 Å apart. Its largest moments, in μB, are -0.73 on N, 0.73 on N and 0.70 on N. With opposed moments it may be a broken-symmetry stand-in, in which case the true spin state and the gaps to other spins may differ.", "energy_eV": {"HSE06": -1375.276}, "of_which_Kumagai_Oba_correction_eV": 1.979}, {"method": "HSE06", "charge": 2, "stable_for_fermi_levels_eV": [0.0, 0.04], "net_spin_μB": 2, "structure": "One Ca lies on a 4-fold site of Al, with 5 N at 2.21 to 2.82 Å. One Si lies on a 4-fold site of Al, with 4 N at 1.72 to 1.80 Å. Those two atoms are 3.24 Å apart. Its largest moments, in μB, are 0.75 on N, 0.75 on N and 0.11 on Ca.", "energy_eV": {"HSE06": -1375.797}, "of_which_Kumagai_Oba_correction_eV": 0.922, "nearest_atoms": ["Ca -0.79 -1.42 -0.08", "Si 0.79 1.42 0.08", "N -0.67 0.74 -0.55", "N 0.83 3.09 -0.48", "N 0.79 1.36 1.86", "N 2.24 0.52 -0.49", "N -0.76 -1.35 2.14", "N -2.66 -2.45 -0.65", "N 1.11 -2.43 -0.65"], "next_state_found": {"method": "HSE06", "higher_by_eV": {"HSE06": 0.03}, "net_spin_μB": 0, "structure": "One Ca lies on a 4-fold site of Al, with 5 N at 2.16 to 2.91 Å. One Si lies on a 4-fold site of Al, with 4 N at 1.72 to 1.79 Å. Those two atoms are 3.26 Å apart. Its largest moments, in μB, are -0.74 on N and 0.72 on N. With opposed moments it may be a broken-symmetry stand-in, in which case the true spin state and the gaps to other spins may differ."}}, {"method": "HSE06", "charge": 1, "stable_for_fermi_levels_eV": [0.04, 0.68], "net_spin_μB": 1, "structure": "One Ca lies on a 4-fold site of Al, with 5 N at 2.17 to 2.88 Å. One Si lies on a 4-fold site of Al, with 4 N at 1.72 to 1.79 Å. Those two atoms are 3.24 Å apart. Its largest moments, in μB, are 0.75 on N.", "energy_eV": {"HSE06": -1375.761}, "of_which_Kumagai_Oba_correction_eV": 0.267, "nearest_atoms": ["Ca -0.83 -1.39 -0.05", "Si 0.83 1.39 0.05", "N -0.64 0.76 -0.58", "N 0.87 3.08 -0.49", "N 0.82 1.35 1.84", "N 2.28 0.50 -0.50", "N 1.02 -2.38 -0.61", "N -2.65 -2.47 -0.68", "N -0.74 -1.36 2.18"], "next_state_found": {"method": "HSE06", "higher_by_eV": {"HSE06": 0.09}, "net_spin_μB": 1, "structure": "One Ca lies on a 4-fold site of Al, with 5 N at 2.16 to 2.88 Å. One Si lies on a 4-fold site of Al, with 4 N at 1.71 to 1.80 Å. Those two atoms are 3.19 Å apart. Its largest moments, in μB, are 0.75 on N."}}, {"method": "HSE06", "charge": 0, "stable_for_fermi_levels_eV": [0.68, 5.6], "net_spin_μB": 0, "structure": "One Ca lies on a 4-fold site of Al, with 5 N at 2.18 to 2.95 Å. One Si lies on a 4-fold site of Al, with 4 N at 1.71 to 1.79 Å. Those two atoms are 3.18 Å apart.", "energy_eV": {"HSE06": -1375.076}, "of_which_Kumagai_Oba_correction_eV": 0, "nearest_atoms": ["Ca -0.79 -1.38 -0.02", "Si 0.79 1.38 0.02", "N -0.68 0.76 -0.62", "N 0.83 3.07 -0.52", "N 2.23 0.48 -0.53", "N 0.79 1.32 1.81", "N -2.58 -2.44 -0.66", "N 1.02 -2.43 -0.65", "N -0.77 -1.38 2.21"], "next_state_found": {"method": "HSE06", "higher_by_eV": {"HSE06": 0.1}, "net_spin_μB": 0, "structure": "One Ca lies on a 4-fold site of Al, with 5 N at 2.18 to 2.96 Å. One Si lies on a 4-fold site of Al, with 4 N at 1.73 to 1.79 Å. Those two atoms are 3.19 Å apart."}}, {"method": "HSE06", "charge": -1, "stable_for_fermi_levels_eV": null, "net_spin_μB": 1, "structure": "One Si lies on a 4-fold site of Al, with 4 N at 1.80 to 1.83 Å. One Ca lies on a 4-fold site of Al, with 5 N at 2.18 to 2.93 Å. Those two atoms are 3.27 Å apart. Its largest moments, in μB, are 0.25 on Si.", "energy_eV": {"HSE06": -1369.069}, "of_which_Kumagai_Oba_correction_eV": 0.096}, {"method": "HSE06", "charge": -2, "stable_for_fermi_levels_eV": null, "net_spin_μB": 0, "structure": "One Si lies on a 4-fold site of Al, with 3 N at 1.78 to 1.92 Å. One Ca lies on a 4-fold site of Al, with 4 N at 2.19 to 2.23 Å. Those two atoms are 3.26 Å apart. Of the host's other atoms, these have drawn together: N–Al from 3.08 to 1.96 Å.", "energy_eV": {"HSE06": -1363.239}, "of_which_Kumagai_Oba_correction_eV": 0.565}], "search": {"charges_tried": [-2, -1, 0, 1, 2, 3, 4], "r2SCAN_relaxations_in_the_small_cell": 369, "r2SCAN_relaxations_in_the_main_cell": 43, "HSE06_relaxations": 26}, "host_crystal": {"lattice": "relaxed in r²SCAN", "primitive_cell_Å": ["3.1066 0.0000 0.0000", "-1.5533 2.6904 0.0000", "0.0000 0.0000 4.9785"], "atoms_Å": ["Al 0.0000 1.7936 0.0010", "Al 1.5533 0.8968 2.4902", "N 0.0000 1.7936 1.9008", "N 1.5533 0.8968 4.3900"], "static_permittivity_in_r2SCAN_xx_yy_zz": [7.7, 7.7, 9.1], "supercells": {"small": {"atoms": 72, "nearest_image_Å": 9.6}, "main": {"atoms": 160, "nearest_image_Å": 12.4, "matrix": [[-4, 0, 0], [1, -2, 2], [2, 5, 0]], "k_point": [0.188, 0.145, 0.25]}, "large": {"atoms": 320, "nearest_image_Å": 15.9}}}, "notes_on_the_results": {"notes_with_values_in_HSE06_unless_they_name_another_method": ["Ca_Al–Si_Al(+2) has another spin within 0.1 eV, so its spin is undecided."]}, "run_times": ["search of many r²SCAN relaxations, four at a time, in the small cell, 11 runs (72 atoms): 420 to 922 s each on 16 vCPUs (AMD EPYC, Intel Xeon).", "r²SCAN relaxation, in the main cell, 47 runs: 26 to 160 s each on 8 vCPUs (AMD EPYC, Intel Xeon).", "HSE06 band edges, in the primitive cell (4 atoms): 8 s on 32 vCPUs (AMD EPYC).", "r²SCAN band edges, in the primitive cell, 2 runs (4 atoms): 6 to 10 s each on 32 vCPUs (AMD EPYC).", "HSE06 relaxation, in the main cell, 27 runs: 5 to 14 s each on one H100.", "r²SCAN relaxation, in the large cell: 29 s on 32 vCPUs (AMD EPYC).", "r²SCAN relaxation, in the large cell, 3 runs: 5 to 7 s each on one H100.", "PBE0 relaxation, in the main cell, 4 runs: 4 to 7 s each on one H100.", "PBE0 band edges, in the primitive cell (4 atoms): 9 s on 32 vCPUs (AMD EPYC)."]}